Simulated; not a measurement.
{"formula": "Na4BaSb2", "space_group": "R-3m", "property": "orbital make-up of the electronic states", "method": {"name": "r²SCAN+rVV10, with Löwdin's projections of the states", "program": "our DFT code", "known_error": "In our tests on 61 crystals, our DFT code and VASP agreed within 0.05 eV on a centre and 1 point on a share nine times in ten, but another choice of orbitals often changes a share by 10 to 60% of itself, and typically moves a centre by 0.1 eV, or by 0.3 for an early metal's d and 0.7 for a metal's p."}, "notes": ["Our DFT code projects the states on free atoms' orbitals, made orthogonal by Löwdin's method, and our own script averages over energy, so counts and shares are approximate.", "A shell's centre is the mean energy of the middle 80% of its filled states, over all its element's atoms, and its marks are the means around their 10% and 90% points. Its count includes its share of the bonds, so a formally empty shell has one too.", "Energies are from the valence-band top, and states are counted down to −17 eV. A shell may have gaps between its marks, so its centre is a mean and needn't be a level. Weight in a distant band can pull a mark far out, and the centre too.", "The shares of the highest filled and the lowest empty state are means over any states that are degenerate with them. Those within 0.3 eV can differ, since a flatter band nearby can outweigh that state.", "The rest of the states lies in shells that aren't named, such as most elements' outer s, or in no orbital, as between the atoms. At the lowest empty state it is so large that the named shells are a poor description. Most metals' empty p shells aren't projected on, so their neighbours' counts and shares take in part of that weight.", "The empty d shell of Ba is projected on for the shares, and not for the counts.", "The d shell of Ba is wide enough to take in part of the neighbours' states, so its weight in the filled states can be too high.", "These states are calculated without spin–orbit coupling, which would split Ba 5p and Sb 5p.", "The remaining notes are on the crystal's structure and ground state.", "The gap in r²SCAN+rVV10 is typically 20 to 30% too narrow, by our tests.", "With spin–orbit coupling a gap in r²SCAN+rVV10 is usually too narrow, so it needn't be nearer the real one than the gap without."], "values": {"filled_shells": {"Ba 5p": {"electrons_per_atom": 6.0, "centre_eV": -13.56, "lower_mark_eV": -13.6, "upper_mark_eV": -13.5}, "Sb 5s": {"electrons_per_atom": 1.7, "centre_eV": -7.92, "lower_mark_eV": -8.1, "upper_mark_eV": -7.4}, "Sb 5p": {"electrons_per_atom": 4.8, "centre_eV": -1.02, "lower_mark_eV": -2.0, "upper_mark_eV": -0.4}}, "shares_within_0.3_eV_of_the_valence_band_top_percent": {"Sb 5p": 92, "Ba 5d": 4, "the rest": 4}, "shares_within_0.3_eV_of_the_conduction_band_bottom_percent": {"Ba 5d": 61, "Sb 5p": 5, "Sb 5s": 2, "the rest": 33}, "shares_of_the_highest_filled_state_percent": {"Sb 5p": 96, "the rest": 3}, "shares_of_the_lowest_empty_state_percent": {"Sb 5s": 33, "Ba 5d": 5, "Sb 5p": 3, "the rest": 59}}, "structure": {"cell": {"a": 5.267, "c": 27.175}, "sites": [["Na", "6c", 0, 0, 0.1376], ["Na", "6c", 0, 0, 0.418], ["Ba", "3a", 0, 0, 0], ["Sb", "6c", 0, 0, 0.2543]], "relaxed_in": "r²SCAN+rVV10", "starting_structure": "a calculated one from the Alexandria database"}, "ground_state": {"method": "r²SCAN+rVV10", "program": "our DFT code", "energy_above_hull_meV_per_atom": 13, "magnetic_order": "none"}, "notes_on_the_results": {"notes": ["The highest energy at which Ba 5p holds most of the states is −13.45 eV, and the next band begins 5.10 eV above that."]}, "run_times": {"this_property": ["Our DFT code, r²SCAN+rVV10 single point with density of states, 2 runs (7 atoms, 6×6×6 k-mesh, 13×13×13 k-mesh for the density of states): 19 to 24 s each on 16 vCPUs (Intel Xeon).", "Of these, the runs added for the analysis of the shells (methods run: r²SCAN+rVV10) used 5.1 vCPU-minutes.", "Of these, the runs added for the analysis of the band edges (methods run: r²SCAN+rVV10) used 6.4 vCPU-minutes.", "A calculation may also rest on runs that weren't added for it."]}}